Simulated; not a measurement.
{"formula": "NbV2MoTe8", "space_group": "Pmm2", "property": "band gap", "method": {"name": "HSE06, without phonons or spin–orbit coupling", "program": "dft", "known_error": "In our tests HSE06 left no gap in two magnets that are measured to have one of about 1 eV or more."}, "notes": ["The calculation keeps the crystal's symmetry, so it could miss a gap that needs orbitals or charges to order, or atoms to pair.", "Spin–orbit coupling, which is left out, can open a gap in a partly filled 4d or 5d shell.", "The remaining notes are on the crystal's structure and ground state.", "r²SCAN+rVV10 can give a metal moments that are too large, or that the real one lacks, and can choose the wrong order."], "caution": "The crystal's structure or ground state is in some doubt; see the notes after the results.", "values": {"band_gap_eV": 0.0}, "structure": {"cell": {"a": 3.62, "b": 13.868, "c": 6.266}, "sites": [["Nb", "1a", 0, 0, 0], ["V", "1b", 0, 0.5, 0.3436], ["V", "1d", 0.5, 0.5, 0.8437], ["Mo", "1c", 0.5, 0, 0.5213], ["Te", "2g", 0, 0.1265, 0.3486], ["Te", "2g", 0, 0.3756, 0.0105], ["Te", "2h", 0.5, 0.1339, 0.8407], ["Te", "2h", 0.5, 0.3756, 0.51]], "relaxed_in": "r²SCAN+rVV10", "starting_structure": "a calculated one, made by putting other elements into a structure from the Materials Project or the Crystallography Open Database and relaxing it with the learned potential PET-OMat"}, "ground_state": {"method": "r²SCAN+rVV10", "program": "dft", "energy_above_hull_meV_per_atom": 76, "band_gap_eV": 0.0, "band_gap_with_spin_orbit_eV": 0.0, "magnetic_order": "ferrimagnetic", "kind_of_order_is_decided_in_this_method": false}, "notes_on_the_results": {"notes": ["It isn't counted as a half-metal in HSE06: the minority spin has a gap of 0.64 eV, but the Fermi level lies at or beyond its lower edge.", "The remaining notes are on the crystal's structure and ground state.", "The magnetic order is undecided, since the lowest states are too close to rank with confidence."]}, "run_times": {"this_property": ["HSE06 single point with band energies (12 atoms, 64 k-points, bands at 5 k-points, spin-polarised): 3.3 min on 16 vCPUs (AMD EPYC).", "HSE06 single point with band energies (12 atoms, 64 k-points, bands at 5 k-points, spin-polarised): 2.0 min on 32 vCPUs (AMD EPYC).", "PBEsol+U single point, 5 runs (12 atoms, 8 k-points, spin-polarised): 12 to 15 s each on 4 vCPUs (AMD EPYC), summing to 69 s.", "PBEsol+U search for the lowest filling of the orbitals (12 atoms, 8 k-points, spin-polarised, light settings): 89 s on 4 vCPUs (AMD EPYC).", "Together these used 2.1 vCPU-hours."]}}